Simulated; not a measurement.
{"material": "LaH₂ on AlN(0001)", "family": "contacts to nitride semiconductors", "design": {"semiconductor": "AlN", "face": "(0001)", "contact": "LaH2"}, "name": "LaH₂ on AlN(0001)", "semiconductor": "AlN", "semiconductor_face": "(0001)", "contact": "LaH2", "contact_structure": "relaxed from COD 1538926", "contact_space_group": "Fm-3m", "spin": "none, so any magnetic order is left out", "terminating_element": null, "segregated_element": null, "method": "Periodic cells of alternating semiconductor and contact, each with two interfaces and its own orientation of the contact, which takes the strain. The learned potential PET-MAD chose each cell's endings and arrangement. Our DFT code then relaxed all but the semiconductor's middle in r²SCAN (PAW, 480 eV). A barrier joins r²SCAN's Fermi level to the bulk's HSE06 band edges through the electrostatic potential in that middle, with spin–orbit coupling in the valence edge. It is the named face's, and the interface energy is the mean of that face's and the opposite one's. The interface energy is against the bulk semiconductor and the strained contact, whose strain energy is the learned potential's, at the chemical potentials given, which are in the middle of any range that is left free, and against the pure element for any added atoms. That with no reservoir has each cell at the potentials that favour it least, of those that the two crystals allow. A relaxation has settled once its forces are under 0.12 eV/Å and the next step promises under 0.03 eV, or once they are under 0.35 eV/Å and two steps have gained under 0.03 eV.", "check_against_measurements": {"summary": "This method failed its comparison with measurements on such contacts. Against published electron barriers of 13 contacts on GaN and AlN, it was 1.16 eV off (root mean square), though studies of n-type and p-type layers differ by more than that among themselves. Within one study, the difference between two contacts was 1.00 eV off, which is worse than the 0.42 eV of predicting none. AlGaN₂, BN, most compounds and interface energies are unchecked. That comparison came before the search was made to favour stoichiometric faces, and a rerun of most of its cases was still worse than predicting none. The calculated gaps of GaN and AlN are 3.15 and 5.61 eV, against a measured 3.43 (Liu et al., MRS Proceedings) and 6.02 (Physical Review B 82, 075208, 2010). So these values are this method's, and aren't known to be a real contact's.", "properties": {}}, "notes": ["with one cell, the barrier is that of the arrangement found, and another search could give a different one", "on this polar face the barrier is rough, as the potential's slope in the semiconductor's middle is followed in a straight line to the face", "every interface is clean and at 0 K; the search lets the outer 3 to 4 Å of each crystal mix, which for a reactive metal can take up most or all of the contact, as that may be only 11 Å thick", "the search is short and can miss the lowest arrangement, and the barriers have no image lowering or band bending", "the k-mesh is shifted to leave out the zone's centre, so states at a band's very edge aren't sampled; a negative barrier means that the Fermi level lies in the band, and its size is rough", "VASP supplied the band edges' small steps from the k-mesh to the true extrema, and the spin–orbit shift", "in choosing the cells, any more or less N than a stoichiometric face has was priced at whichever end of the semiconductor's range of chemical potentials favours it least", "the search could add or remove outer atoms, so the element that meets the contact needn't be the one that usually ends this face"], "electron_barrier_eV": 0.74, "hole_barrier_eV": 4.86, "hse06_band_gap_eV": 5.61, "interface_energy_J_per_m2": 1.25, "interface_energy_with_no_reservoir_J_per_m2": 1.71, "values_are": "means over the cells", "cells_without_a_result": 0, "barrier_standard_error_eV": 0.27, "barrier_standard_error_is": "from the 0.27 eV by which such a contact's cells usually scatter", "chemical_potentials_against_the_elements_eV": {"Al": -1.63, "N": -1.63, "La": -1.11, "H": -0.56}, "cells": [{"contact_face": "(111)", "contact_strains_percent": [2.6, 2.6], "area_angstrom2": 58.5, "formula": "H38Al63La16N63", "electron_barrier_eV": 0.74, "hole_barrier_eV": 4.86, "interface_energy_J_per_m2": 1.25, "rough_electron_barrier_at_the_opposite_face_eV": 2.77, "k_mesh": [4, 4, 1], "largest_force_eV_per_angstrom": 0.074, "relaxation_settled": true, "thickest_mixed_layer_angstrom": 0.0, "contact_atoms": 54, "contact_atoms_over_3.6_angstrom_from_the_semiconductors": 36, "structure_from_the_learned_potential": {"lattice_angstrom": [[-1.553, 8.069, 0.0], [-6.212, -5.38, 0.0], [-0.88, 3.282, 35.416]], "species": ["H", "H", "H", "H", "H", "H", "H", "H", "H", "H", "H", "H", "La", "La", "La", "La", "N", "N", "N", "N", "N", "N", "N", "Al", "Al", "Al", "Al", "Al", "Al", "Al", "N", "N", "N", "N", "N", "N", "N", "Al", "Al", "Al", "Al", "Al", "Al", "Al", "N", "N", "N", "N", "N", "N", "N", "Al", "Al", "Al", "Al", "Al", "Al", "Al", "N", "N", "N", "N", "N", "N", "N", "Al", "Al", "Al", "Al", "Al", "Al", "Al", "N", "N", "N", "N", "N", "N", "N", "Al", "Al", "Al", "Al", "Al", "Al", "Al", "N", "N", "N", "N", "N", "N", "N", "Al", "Al", "Al", "Al", "Al", "Al", "Al", "N", "N", "N", "N", "N", "N", "N", "Al", "Al", "Al", "Al", "Al", "Al", "Al", "N", "N", "N", "N", "N", "N", "N", "Al", "Al", "Al", "Al", "Al", "Al", "Al", "N", "N", "N", "N", "N", "N", "N", "Al", "Al", "Al", "Al", "Al", "Al", "Al", "H", "H", "H", "H", "H", "H", "H", "La", "La", "La", "La", "H", "H", "H", "H", "H", "H", "H", "H", "La", "La", "La", "La", "H", "H", "H", "H", "H", "H", "H", "H", "H", "H", "H", "La", "La", "La", "La"], "cartesian_positions_angstrom": [[-3.551, 3.248, -20.161], [-4.658, 4.614, -14.845], [-3.815, 0.435, -14.821], [-0.63, 3.108, -14.873], [-1.511, 7.085, -14.738], [-4.776, 2.526, -13.692], [-4.559, -1.689, -13.235], [-2.414, 4.498, -13.406], [-6.213, 0.031, -13.319], [-2.345, 1.942, -13.246], [-5.526, -4.202, -13.199], [-2.272, -1.231, -13.219], [-4.722, 4.577, -12.389], [-4.083, 0.575, -12.352], [-6.705, -2.207, -12.345], [-1.631, 6.763, -12.27], [-6.22, 0.002, -10.482], [-4.624, 2.714, -10.391], [-4.656, -2.74, -10.365], [-3.138, 5.407, -10.394], [-3.149, 0.029, -10.259], [-1.569, 8.008, -10.271], [-1.499, 2.7, -10.251], [-6.154, 1.801, -9.69], [-4.688, -0.946, -9.683], [-1.578, 4.514, -9.686], [-3.074, 1.846, -9.658], [-6.185, -3.653, -9.64], [-1.623, -0.889, -9.637], [-4.652, 4.47, -9.58], [-6.192, 1.786, -7.806], [-4.677, -0.911, -7.8], [-1.558, 4.505, -7.803], [-3.105, 1.807, -7.775], [-6.199, -3.601, -7.765], [-1.567, -0.904, -7.766], [-4.656, 4.482, -7.741], [-1.545, 2.697, -7.183], [-3.121, 0.005, -7.18], [-7.761, 2.674, -7.176], [-6.213, 0.0, -7.174], [-4.654, 2.679, -7.149], [-4.668, -2.69, -7.149], [-3.1, 5.385, -7.145], [-4.659, -2.689, -5.271], [-6.213, -0.001, -5.287], [-3.112, 0.0, -5.287], [-4.661, 2.687, -5.271], [0.002, -0.007, -5.286], [-1.55, 2.693, -5.289], [-3.104, 5.378, -5.27], [-6.214, -3.59, -4.678], [-1.551, 4.48, -4.672], [-4.66, -0.895, -4.673], [-6.214, 1.79, -4.671], [-1.556, -0.895, -4.677], [-3.103, 1.793, -4.678], [-4.659, 4.482, -4.67], [-6.212, -3.586, -2.781], [-1.553, 4.483, -2.781], [-4.659, -0.897, -2.781], [-6.212, 1.793, -2.781], [-1.553, -0.897, -2.781], [-3.106, 1.793, -2.781], [-4.659, 4.483, -2.781], [-4.659, -2.69, -2.193], [-6.212, 0.0, -2.193], [-3.106, 0.0, -2.193], [-4.659, 2.69, -2.193], [0.0, 0.0, -2.193], [-1.553, 2.69, -2.193], [-3.106, 5.38, -2.193], [-4.659, -2.69, -0.294], [-6.212, 0.0, -0.294], [-3.106, 0.0, -0.294], [-4.659, 2.69, -0.294], [0.0, 0.0, -0.294], [-1.553, 2.69, -0.294], [-3.106, 5.38, -0.294], [-6.212, -3.586, 0.294], [-1.553, 4.483, 0.294], [-4.659, -0.897, 0.294], [-6.212, 1.793, 0.294], [-1.553, -0.897, 0.294], [-3.106, 1.793, 0.294], [-4.659, 4.483, 0.294], [-6.212, -3.586, 2.193], [-1.553, 4.483, 2.193], [-4.659, -0.897, 2.193], [-6.212, 1.793, 2.193], [-1.553, -0.897, 2.193], [-3.106, 1.793, 2.193], [-4.659, 4.483, 2.193], [-4.659, -2.69, 2.781], [-6.212, 0.0, 2.781], [-3.106, 0.0, 2.781], [-4.659, 2.69, 2.781], [0.0, 0.0, 2.781], [-1.553, 2.69, 2.781], [-3.106, 5.38, 2.781], [-4.66, -2.69, 4.706], [-6.214, 0.0, 4.7], [-3.106, 0.002, 4.698], [-4.658, 2.688, 4.699], [-0.0, -0.001, 4.699], [-1.556, 2.688, 4.699], [-3.105, 5.38, 4.7], [-6.218, -3.588, 5.251], [-1.553, 4.48, 5.252], [-4.658, -0.891, 5.25], [-6.211, 1.795, 5.252], [-1.555, -0.895, 5.251], [-3.107, 1.793, 5.257], [-4.655, 4.48, 5.25], [-6.222, -3.592, 7.182], [-4.652, 4.478, 7.18], [-4.658, -0.886, 7.182], [-6.21, 1.801, 7.185], [-1.559, -0.894, 7.182], [-1.55, 4.478, 7.184], [-3.104, 1.793, 7.198], [-4.66, -2.69, 7.679], [-1.558, 8.064, 7.716], [-3.099, 5.383, 7.708], [-6.215, 0.008, 7.71], [-4.655, 2.69, 7.724], [-1.554, 2.689, 7.728], [-3.105, 0.003, 7.728], [-4.662, -2.694, 9.589], [-1.564, 8.052, 9.661], [-3.088, 5.384, 9.644], [-6.22, 0.018, 9.652], [-4.653, 2.698, 9.7], [-1.548, 2.685, 9.711], [-3.115, 0.003, 9.707], [-4.659, 4.52, 10.133], [-6.18, -3.604, 10.151], [-4.69, -0.92, 10.14], [-6.217, 1.801, 10.191], [-1.547, 4.494, 10.189], [-1.558, -0.909, 10.209], [-3.107, 1.797, 10.238], [-4.66, 4.797, 11.759], [-5.966, -3.729, 11.796], [-4.944, -1.099, 11.765], [-6.173, 1.87, 11.917], [-1.632, -0.96, 11.918], [-1.505, 4.482, 11.911], [-3.117, 1.815, 12.026], [-3.816, -0.323, 13.53], [-1.512, 6.32, 13.546], [-0.93, 2.553, 13.501], [-4.783, 3.413, 13.51], [-4.734, -2.779, 14.146], [-1.451, 0.2, 14.192], [-5.46, 1.335, 14.253], [-2.556, 4.193, 14.286], [-1.636, 6.339, 15.936], [-4.752, 3.759, 15.826], [-0.798, 2.391, 15.852], [-3.928, -0.376, 17.822], [-2.457, 4.052, 16.782], [-5.42, 1.49, 16.708], [-1.689, 0.052, 16.641], [-4.637, -2.476, 16.61], [-7.089, 3.308, 17.36], [-3.88, 5.875, 17.65], [-6.152, -0.83, 14.345], [-3.109, 1.828, 17.333], [-4.522, 3.331, 18.079], [-8.889, 5.38, 18.347], [-6.343, -0.72, 17.319], [-2.43, 4.315, 19.282], [-5.535, 1.375, 19.147], [-1.562, 0.132, 19.133], [-4.638, -2.597, 19.084], [-3.148, 2.004, 19.714], [-6.268, -0.903, 19.767], [-3.918, 6.077, 20.09], [-6.957, 3.234, 19.722]]}, "structure_relaxed_in_r2scan": {"lattice_angstrom": [[-1.553, 8.069, 0.0], [-6.212, -5.38, 0.0], [-0.892, 3.255, 35.728]], "species": ["H", "H", "H", "H", "H", "H", "H", "H", "H", "H", "H", "H", "La", "La", "La", "La", "N", "N", "N", "N", "N", "N", "N", "Al", "Al", "Al", "Al", "Al", "Al", "Al", "N", "N", "N", "N", "N", "N", "N", "Al", "Al", "Al", "Al", "Al", "Al", "Al", "N", "N", "N", "N", "N", "N", "N", "Al", "Al", "Al", "Al", "Al", "Al", "Al", "N", "N", "N", "N", "N", "N", "N", "Al", "Al", "Al", "Al", "Al", "Al", "Al", "N", "N", "N", "N", "N", "N", "N", "Al", "Al", "Al", "Al", "Al", "Al", "Al", "N", "N", "N", "N", "N", "N", "N", "Al", "Al", "Al", "Al", "Al", "Al", "Al", "N", "N", "N", "N", "N", "N", "N", "Al", "Al", "Al", "Al", "Al", "Al", "Al", "N", "N", "N", "N", "N", "N", "N", "Al", "Al", "Al", "Al", "Al", "Al", "Al", "N", "N", "N", "N", "N", "N", "N", "Al", "Al", "Al", "Al", "Al", "Al", "Al", "H", "H", "H", "H", "H", "H", "H", "La", "La", "La", "La", "H", "H", "H", "H", "H", "H", "H", "H", "La", "La", "La", "La", "H", "H", "H", "H", "H", "H", "H", "H", "H", "H", "H", "La", "La", "La", "La"], "cartesian_positions_angstrom": [[-4.577, 4.404, -19.621], [-4.55, 4.467, -14.8], [-3.79, 0.418, -14.84], [-0.665, 3.111, -14.893], [-1.492, 7.061, -14.802], [-5.427, 2.231, -13.319], [-4.497, -1.8, -13.314], [-2.245, 4.754, -13.207], [-6.13, -0.062, -13.323], [-2.946, 2.542, -13.174], [-5.466, -4.126, -13.152], [-2.215, -1.286, -13.178], [-4.577, 4.44, -12.404], [-3.962, 0.522, -12.427], [-6.72, -2.218, -12.398], [-1.498, 6.911, -12.388], [-6.213, 0.004, -10.398], [-4.627, 2.727, -10.293], [-4.652, -2.726, -10.297], [-3.149, 5.385, -10.293], [-3.142, 0.032, -10.222], [-1.558, 8.02, -10.227], [-1.504, 2.701, -10.231], [-6.156, 1.795, -9.679], [-4.687, -0.934, -9.683], [-1.576, 4.52, -9.691], [-3.077, 1.845, -9.658], [-6.182, -3.64, -9.65], [-1.607, -0.898, -9.662], [-4.668, 4.49, -9.56], [-6.196, 1.784, -7.764], [-4.675, -0.904, -7.766], [-1.553, 4.5, -7.769], [-3.103, 1.808, -7.745], [-6.203, -3.596, -7.741], [-1.563, -0.899, -7.747], [-4.66, 4.485, -7.698], [-1.545, 2.698, -7.191], [-3.115, 0.004, -7.194], [-7.763, 2.678, -7.188], [-6.213, -0.0, -7.176], [-4.656, 2.681, -7.157], [-4.67, -2.686, -7.156], [-3.097, 5.389, -7.16], [-4.66, -2.685, -5.256], [-6.212, 0.0, -5.268], [-3.11, 0.001, -5.276], [-4.66, 2.687, -5.256], [0.002, -0.004, -5.272], [-1.551, 2.694, -5.273], [-3.103, 5.379, -5.258], [-6.214, -3.588, -4.692], [-1.551, 4.482, -4.686], [-4.659, -0.892, -4.686], [-6.214, 1.792, -4.686], [-1.555, -0.894, -4.692], [-3.102, 1.793, -4.692], [-4.659, 4.483, -4.687], [-6.212, -3.586, -2.781], [-1.553, 4.483, -2.781], [-4.659, -0.897, -2.781], [-6.212, 1.793, -2.781], [-1.553, -0.897, -2.781], [-3.106, 1.793, -2.781], [-4.659, 4.483, -2.781], [-4.659, -2.69, -2.193], [-6.212, 0.0, -2.193], [-3.106, 0.0, -2.193], [-4.659, 2.69, -2.193], [0.0, 0.0, -2.193], [-1.553, 2.69, -2.193], [-3.106, 5.38, -2.193], [-4.659, -2.69, -0.294], [-6.212, 0.0, -0.294], [-3.106, 0.0, -0.294], [-4.659, 2.69, -0.294], [0.0, 0.0, -0.294], [-1.553, 2.69, -0.294], [-3.106, 5.38, -0.294], [-6.212, -3.586, 0.294], [-1.553, 4.483, 0.294], [-4.659, -0.897, 0.294], [-6.212, 1.793, 0.294], [-1.553, -0.897, 0.294], [-3.106, 1.793, 0.294], [-4.659, 4.483, 0.294], [-6.212, -3.586, 2.193], [-1.553, 4.483, 2.193], [-4.659, -0.897, 2.193], [-6.212, 1.793, 2.193], [-1.553, -0.897, 2.193], [-3.106, 1.793, 2.193], [-4.659, 4.483, 2.193], [-4.659, -2.69, 2.781], [-6.212, 0.0, 2.781], [-3.106, 0.0, 2.781], [-4.659, 2.69, 2.781], [0.0, 0.0, 2.781], [-1.553, 2.69, 2.781], [-3.106, 5.38, 2.781], [-4.659, -2.69, 4.694], [-6.212, 0.0, 4.69], [-3.107, 0.002, 4.688], [-4.658, 2.686, 4.686], [0.001, -0.001, 4.688], [-1.555, 2.69, 4.687], [-3.104, 5.379, 4.689], [-6.218, -3.588, 5.264], [-1.551, 4.481, 5.268], [-4.659, -0.893, 5.266], [-6.21, 1.794, 5.267], [-1.554, -0.895, 5.261], [-3.106, 1.795, 5.27], [-4.656, 4.478, 5.261], [-6.221, -3.591, 7.171], [-4.655, 4.474, 7.165], [-4.656, -0.889, 7.176], [-6.212, 1.794, 7.178], [-1.554, -0.897, 7.164], [-1.549, 4.48, 7.179], [-3.107, 1.798, 7.182], [-4.659, -2.694, 7.718], [-1.557, 8.064, 7.753], [-3.105, 5.382, 7.74], [-6.213, 0.004, 7.759], [-4.659, 2.687, 7.764], [-1.555, 2.688, 7.766], [-3.097, 0.006, 7.755], [-4.661, -2.7, 9.601], [-1.559, 8.055, 9.659], [-3.101, 5.387, 9.636], [-6.217, 0.007, 9.675], [-4.654, 2.69, 9.69], [-1.556, 2.684, 9.692], [-3.098, 0.014, 9.667], [-4.659, 4.509, 10.195], [-6.19, -3.598, 10.205], [-4.655, -0.915, 10.179], [-6.217, 1.801, 10.258], [-1.565, 4.49, 10.245], [-1.558, -0.905, 10.254], [-3.108, 1.79, 10.286], [-4.636, 4.659, 11.816], [-6.047, -3.683, 11.829], [-4.625, -1.076, 11.765], [-6.206, 1.882, 11.941], [-1.595, -0.954, 11.926], [-1.655, 4.476, 11.901], [-3.132, 1.788, 12.025], [-3.866, -0.402, 13.788], [-1.504, 6.256, 13.757], [-0.825, 2.491, 13.8], [-4.77, 3.453, 13.794], [-4.659, -2.656, 14.451], [-1.52, 0.107, 14.398], [-5.446, 1.302, 14.517], [-2.452, 4.129, 14.461], [-1.58, 6.344, 16.139], [-4.693, 3.659, 16.103], [-0.762, 2.324, 16.122], [-3.788, -0.435, 18.483], [-2.326, 4.108, 16.938], [-5.453, 1.425, 16.969], [-1.598, 0.071, 16.878], [-4.646, -2.604, 16.936], [-7.066, 3.196, 17.587], [-3.842, 5.871, 17.644], [-6.139, -0.763, 13.485], [-3.124, 1.878, 17.626], [-4.827, 3.536, 18.578], [-8.643, 5.144, 18.632], [-6.251, -0.783, 17.657], [-2.376, 4.189, 19.416], [-5.499, 1.354, 19.445], [-1.531, 0.073, 19.402], [-4.677, -2.608, 19.43], [-3.124, 1.927, 20.054], [-6.299, -0.885, 20.108], [-3.878, 5.924, 20.091], [-6.978, 3.217, 19.971]]}}], "notes_on_the_results": {"notes": ["the search could add or remove atoms at the chemical potentials given, as if from a reservoir, and the interface energy includes what that gained; had the two crystals been their only source, with pure elements left over, the same cells would give 1.71 J/m², or less if those elements reacted in turn"]}, "run_times": ["structure search with the learned potential PET-MAD (180 atoms): 1,028 s on 16 vCPUs (AMD EPYC).", "r²SCAN relaxation in our DFT code (180 atoms): 512 s on 16 vCPUs (Intel Xeon).", "r²SCAN single point in our DFT code (180 atoms): 356 s on 16 vCPUs (AMD EPYC)."]}